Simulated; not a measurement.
{"material": "amorphous SiO₂/largely crystalline HfO₂ with an oxide layer of 50% Ho and 50% Lu", "family": "dipole layers between amorphous silica and largely crystalline hafnia", "design": {"dopant": "Lu", "codopant": "Ho", "share": 50}, "added_cations_1e14_per_cm2": {"Ho": 3.63, "Lu": 3.63}, "method": "Learned potentials made this structure. NEP89 quenched the two films, and PET-MAD relaxed them, and then, with every mass set to 25 u, melted the middle of the stack at 5000 K, held it at 3200 K for 4.5 ps, cooled it to 1400 K in 9 ps and then to 100 K, and relaxed it. r²SCAN in our DFT code at 500 eV (PAW, Γ point, dipole correction) then relaxed it for up to 12 steps, towards 0.12 eV/Å. Atoms tagged 0 stayed where the potentials put them, and those tagged 2 moved as one body. The undoped stacks' and crystalline oxides' values were calculated beforehand in our DFT code, with the same PAW files. A threshold shift is the vacuum step of a blank, which is the same stack with a layer of HfO₂, less this stack's. The learned potential is poor for open 4f shells, so it melted Y in place of Ho, and only the DFT relaxation tells the two apart. There Ho is trivalent, with its 4f electrons held in the core, so their levels are left out of the gap.", "check_against_measurements": "This method missed its check: for six elements, differences between mean shifts were 0.32 V off, where 0.25 was allowed and predicting no change gives 0.44. That supports a large change's direction, and not its size. The other quantities are unchecked. No measured shift was compared for Ho. No measured shift was compared for Lu.", "limits": "There is no silicon channel, gate metal or fixed charge, and the layer was put at the interface by hand. The potentials have no explicit long-range electrostatics. PET-MAD's energies favour large dipoles more than r²SCAN's do, so it probably exaggerates differences between layers. The slab's free faces can set its gap. The melt's height is fixed by an assumed volume for each oxide, which the added thickness mostly repeats.", "note": "This is one small glass. Its step scatters from glass to glass by 0.6 to 1.2 V, depending on the layer, so only the mean of many is a prediction. A state's shares are as our DFT code divides it among the atoms, and another division would give other shares.", "caution": "Some of these results are doubtful; see the notes after them.", "zero_of_the_shifts": "The blank only adds HfO₂ to HfO₂, which should shift nothing, yet its vacuum step lies 0.26 ± 0.05 V from that of the stack with no layer, for an unknown cause. So the zero of these shifts is unsure by about that much, and those from the blank were mostly more negative than the measured ones. This layer's mean shift is negative from the blank and positive from the stack with no layer, so the calculation doesn't show which way it moves a threshold.", "threshold_shift_of_all_cells_V": {"mean": -0.219, "standard_error": 0.072, "cells": 128, "mean_from_the_stack_with_no_layer": 0.046}, "r2SCAN": {"vacuum_step_hafnia_less_silica_eV": 0.632, "slab_gap_eV": 3.426, "highest_filled_state_shares": {"Si": 0.0, "O": 0.95, "Hf": 0.04, "Lu": 0.01, "Ho": 0.0}, "lowest_empty_state_shares": {"Si": 0.18, "O": 0.67, "Hf": 0.01, "Lu": 0.03, "Ho": 0.1}, "threshold_shift_V": -2.715, "largest_force_left_eV_per_angstrom": 3.537, "dopants": {"Ho": {"effective_coordination_number": 4.98, "oxygen_bond_angstrom": 2.217, "share_of_its_oxygens_on_Si": 0.77, "share_of_its_oxygens_on_Hf": 0.32}, "Lu": {"effective_coordination_number": 4.93, "oxygen_bond_angstrom": 2.205, "share_of_its_oxygens_on_Si": 0.65, "share_of_its_oxygens_on_Hf": 0.35}}, "Si_O_Si_bridges": 38, "oxygens_on_one_Si": 21, "O_O_bonds": 0}, "structure_from_the_learned_potentials": {"cell_angstrom": [10.5, 10.5, 29.0], "elements": "Si Si Si O O Si O Si O O O O O Si O Si O Si O O O Si O O Si O O O O O Si Si Si O Si Si O Si O O O O Si O Si O O O O O Si Si O O O Si Si O O O Si O O Si O O O O O O O O Hf O O O Hf O O O O O O O O O O O Hf Hf O O O O Hf O Hf Hf Hf Hf Hf O O O O Hf O Hf O Hf Hf O O O O Hf O O Hf O Hf Hf Hf O O Hf Hf O Hf Hf O O O O Hf O O O O O O O O O O Lu Ho O Ho O Lu O O Ho O Ho O O O O Lu O Lu O", "tags": "10000010011110101010001000001111110011000001101000111111111011110110100012221221221222211111122111212121121212221121112221122111221221211122122111111111111111111111", "positions_angstrom": [[3.403, 4.836, 11.141], [4.351, 6.326, 8.742], [2.448, 8.462, 7.893], [2.838, 4.144, 6.053], [7.627, 9.33, 5.195], [5.653, 1.527, 7.642], [5.274, 0.738, 8.98], [7.677, 0.293, 5.89], [6.146, 0.677, 6.323], [9.083, 5.659, 11.864], [2.733, 0.895, 15.579], [3.876, 6.191, 10.292], [1.653, 2.127, 12.105], [7.079, 5.138, 5.995], [7.679, 2.095, 14.349], [1.261, 4.443, 6.303], [2.356, 4.04, 10.163], [0.442, 7.311, 6.244], [4.665, 9.312, 10.685], [1.574, 8.473, 6.509], [0.241, 3.421, 5.502], [9.214, 2.897, 5.818], [3.87, 8.52, 13.428], [8.537, 1.519, 5.159], [8.112, 7.9, 5.825], [5.745, 7.101, 8.583], [7.882, 7.853, 7.446], [10.353, 6.924, 7.694], [10.211, 3.775, 10.252], [6.809, 1.185, 12.005], [0.21, 7.369, 9.251], [8.122, 1.613, 12.899], [3.782, 7.921, 14.94], [0.862, 6.073, 9.955], [7.291, 6.694, 8.435], [4.309, 4.074, 6.731], [1.622, 10.119, 11.774], [1.902, 10.153, 16.226], [3.362, 9.729, 8.241], [4.557, 2.524, 7.044], [8.149, 4.062, 5.434], [8.451, 0.153, 7.307], [8.473, 1.536, 8.176], [5.563, 1.392, 15.586], [4.07, 10.299, 9.603], [7.405, 5.312, 7.587], [1.402, 8.463, 9.149], [3.285, 7.091, 7.807], [7.002, 2.208, 8.246], [9.685, 7.836, 5.391], [2.642, 0.911, 11.842], [8.901, 4.158, 11.214], [7.929, 6.581, 9.855], [1.095, 5.07, 14.578], [7.489, 3.969, 10.527], [7.094, 0.894, 15.335], [2.589, 5.103, 14.115], [9.068, 1.215, 9.621], [7.621, 8.04, 12.135], [4.376, 4.826, 8.166], [8.567, 7.114, 11.251], [4.585, 3.841, 11.477], [9.244, 0.432, 12.818], [0.966, 4.513, 9.528], [0.984, 4.418, 7.922], [0.42, 10.17, 15.709], [2.654, 8.695, 15.885], [9.368, 2.627, 7.416], [2.672, 5.514, 12.455], [7.318, 6.586, 5.261], [1.026, 5.926, 5.665], [5.529, 4.662, 5.806], [1.125, 9.946, 19.702], [3.76, 6.394, 22.019], [6.247, 1.148, 23.778], [3.76, 9.894, 22.02], [6.554, 2.834, 19.666], [6.289, 6.394, 21.821], [1.042, 6.39, 21.842], [5.123, 4.666, 20.189], [6.246, 4.646, 23.775], [3.447, 1.14, 23.839], [5.111, 2.887, 18.256], [8.687, 8.142, 23.841], [1.001, 4.641, 23.798], [6.247, 8.151, 23.771], [9.016, 2.887, 22.027], [8.828, 7.788, 15.768], [6.382, 9.734, 19.628], [3.98, 1.907, 14.569], [5.131, 8.064, 20.095], [7.609, 0.92, 19.567], [5.346, 6.224, 18.056], [6.289, 9.901, 21.817], [2.298, 6.391, 23.422], [7.627, 4.589, 19.926], [1.325, 6.417, 19.635], [9.065, 4.548, 18.312], [10.134, 1.139, 22.321], [9.093, 1.254, 18.224], [7.54, 9.892, 23.406], [10.412, 8.117, 20.232], [1.043, 9.892, 21.841], [7.266, 8.904, 17.892], [2.43, 4.651, 20.055], [2.298, 2.89, 23.421], [7.718, 8.121, 20.19], [10.131, 4.639, 22.324], [3.486, 3.787, 14.412], [7.539, 6.392, 23.408], [2.298, 9.891, 23.422], [9.016, 9.89, 22.024], [7.961, 6.394, 18.253], [5.139, 1.167, 20.199], [6.291, 2.89, 21.818], [1.219, 2.919, 19.695], [2.4, 1.115, 20.004], [7.867, 2.927, 18.098], [7.539, 2.888, 23.407], [3.447, 8.141, 23.838], [4.878, 4.644, 22.302], [3.843, 4.603, 18.606], [6.539, 6.347, 19.762], [1.044, 2.886, 21.839], [3.762, 2.893, 22.023], [9.071, 8.103, 18.678], [3.834, 1.245, 18.609], [2.313, 8.261, 19.619], [4.877, 8.145, 22.3], [4.879, 1.144, 22.301], [2.199, 10.334, 17.827], [1.002, 8.143, 23.799], [8.685, 4.638, 23.839], [10.41, 4.689, 20.029], [10.132, 8.142, 22.324], [9.055, 4.928, 16.382], [10.36, 1.203, 20.141], [10.039, 9.874, 18.344], [1.003, 1.143, 23.798], [8.689, 1.138, 23.84], [10.393, 2.843, 18.137], [9.017, 6.391, 22.029], [3.446, 4.643, 23.836], [9.843, 7.954, 10.527], [8.19, 0.679, 16.478], [10.4, 6.302, 15.8], [3.903, 8.051, 18.117], [2.676, 6.165, 18.041], [1.839, 7.997, 12.314], [5.108, 8.012, 15.814], [9.449, 9.364, 14.508], [4.886, 10.055, 18.225], [3.333, 6.379, 14.805], [5.881, 9.436, 12.565], [7.069, 10.041, 14.389], [5.968, 2.564, 10.556], [3.243, 1.012, 10.305], [3.955, 0.873, 12.841], [0.016, 6.633, 18.044], [9.035, 2.853, 12.238], [10.422, 1.234, 11.257], [2.646, 2.948, 18.169], [6.945, 7.294, 16.562], [0.351, 7.97, 13.675]]}, "structure_after_r2SCAN": {"cell_angstrom": [10.5, 10.5, 29.0], "elements": "Si Si Si O O Si O Si O O O O O Si O Si O Si O O O Si O O Si O O O O O Si Si Si O Si Si O Si O O O O Si O Si O O O O O Si Si O O O Si Si O O O Si O O Si O O O O O O O O Hf O O O Hf O O O O O O O O O O O Hf Hf O O O O Hf O Hf Hf Hf Hf Hf O O O O Hf O Hf O Hf Hf O O O O Hf O O Hf O Hf Hf Hf O O Hf Hf O Hf Hf O O O O Hf O O O O O O O O O O Lu Ho O Ho O Lu O O Ho O Ho O O O O Lu O Lu O", "tags": "10000010011110101010001000001111110011000001101000111111111011110110100012221221221222211111122111212121121212221121112221122111221221211122122111111111111111111111", "positions_angstrom": [[3.276, 4.823, 11.14], [4.351, 6.326, 8.742], [2.448, 8.462, 7.893], [2.838, 4.144, 6.053], [7.627, 9.33, 5.195], [5.653, 1.527, 7.642], [5.148, 0.848, 8.996], [7.677, 0.293, 5.89], [6.146, 0.677, 6.323], [8.998, 5.582, 11.784], [2.228, 0.602, 15.614], [3.798, 6.144, 10.27], [1.732, 1.709, 12.491], [7.079, 5.138, 5.995], [7.314, 2.084, 14.156], [1.261, 4.443, 6.303], [2.296, 3.977, 10.125], [0.442, 7.311, 6.244], [4.667, 9.179, 10.538], [1.574, 8.473, 6.509], [0.241, 3.421, 5.502], [9.214, 2.897, 5.818], [3.058, 8.064, 12.915], [8.537, 1.519, 5.159], [8.112, 7.9, 5.825], [5.745, 7.101, 8.583], [7.882, 7.853, 7.446], [10.353, 6.924, 7.694], [10.18, 3.737, 10.223], [6.661, 1.506, 11.688], [0.142, 7.393, 9.201], [7.871, 1.69, 12.714], [3.367, 7.585, 14.412], [0.759, 6.083, 9.975], [7.291, 6.694, 8.435], [4.309, 4.074, 6.731], [1.248, 9.862, 11.633], [1.394, 9.686, 15.768], [3.362, 9.729, 8.241], [4.557, 2.524, 7.044], [8.149, 4.062, 5.434], [8.451, 0.153, 7.307], [8.473, 1.536, 8.176], [5.008, 1.356, 15.105], [4.058, 10.265, 9.602], [7.405, 5.312, 7.587], [1.416, 8.404, 9.148], [3.285, 7.091, 7.807], [7.002, 2.208, 8.246], [9.685, 7.836, 5.391], [2.476, 0.407, 11.868], [8.812, 4.137, 11.106], [7.948, 6.693, 9.873], [0.549, 5.06, 14.316], [7.46, 4.0, 10.312], [6.534, 0.846, 14.905], [2.082, 4.926, 13.972], [9.118, 1.204, 9.591], [7.331, 7.942, 12.118], [4.376, 4.826, 8.166], [8.616, 7.188, 11.423], [4.469, 3.897, 11.58], [8.942, 0.454, 12.691], [0.912, 4.508, 9.522], [0.984, 4.418, 7.922], [0.113, 9.485, 14.851], [2.503, 8.452, 15.492], [9.368, 2.627, 7.416], [2.287, 5.362, 12.339], [7.318, 6.586, 5.261], [1.026, 5.926, 5.665], [5.529, 4.662, 5.806], [0.112, 9.54, 19.24], [2.676, 6.044, 21.525], [5.164, 0.798, 23.284], [2.676, 9.543, 21.527], [5.455, 2.473, 19.162], [5.206, 6.044, 21.328], [-0.041, 6.04, 21.348], [4.061, 4.337, 19.66], [5.163, 4.295, 23.282], [2.364, 0.79, 23.345], [4.065, 2.549, 17.693], [7.603, 7.792, 23.348], [-0.082, 4.29, 23.305], [5.164, 7.8, 23.278], [7.933, 2.537, 21.533], [8.092, 7.593, 15.552], [5.381, 9.37, 19.116], [3.259, 1.653, 14.314], [4.095, 7.709, 19.623], [6.539, 0.571, 19.095], [4.372, 5.959, 17.5], [5.205, 9.551, 21.324], [1.215, 6.041, 22.928], [6.556, 4.211, 19.434], [0.264, 6.044, 19.205], [7.965, 4.194, 17.894], [9.051, 0.789, 21.828], [8.113, 0.941, 17.889], [6.456, 9.542, 22.912], [9.34, 7.75, 19.717], [-0.04, 9.542, 21.347], [6.216, 8.462, 17.35], [1.376, 4.292, 19.577], [1.215, 2.54, 22.928], [6.689, 7.83, 19.676], [9.048, 4.289, 21.83], [2.859, 3.568, 14.354], [6.456, 6.042, 22.915], [1.215, 9.541, 22.928], [7.933, 9.54, 21.531], [7.0, 6.044, 17.923], [4.04, 0.875, 19.68], [5.208, 2.54, 21.325], [0.195, 2.578, 19.216], [1.319, 0.739, 19.402], [6.825, 2.554, 17.606], [6.456, 2.538, 22.914], [2.363, 7.791, 23.344], [3.794, 4.294, 21.809], [2.781, 4.261, 18.102], [5.492, 6.039, 19.287], [-0.04, 2.535, 21.346], [2.679, 2.542, 21.529], [8.055, 7.803, 18.118], [2.806, 0.885, 18.045], [1.286, 7.854, 19.33], [3.794, 7.795, 21.806], [3.796, 0.793, 21.808], [1.288, 9.623, 17.387], [-0.081, 7.792, 23.305], [7.602, 4.288, 23.346], [9.328, 4.346, 19.563], [9.049, 7.791, 21.83], [7.74, 4.823, 15.896], [9.31, 0.859, 19.66], [9.085, 9.557, 17.843], [-0.08, 0.793, 23.305], [7.606, 0.788, 23.347], [9.358, 2.563, 17.661], [7.933, 6.041, 21.536], [2.362, 4.293, 23.343], [9.754, 8.066, 10.354], [7.55, 0.324, 16.027], [9.413, 5.912, 15.445], [2.831, 7.73, 17.836], [1.647, 5.862, 17.616], [1.085, 7.695, 11.99], [4.97, 7.72, 14.508], [8.611, 9.1, 14.078], [3.899, 9.706, 17.742], [2.961, 6.075, 14.729], [5.367, 8.827, 12.574], [6.568, 10.084, 13.854], [5.812, 2.785, 10.389], [3.057, 0.783, 10.377], [3.722, 0.186, 12.896], [-0.994, 6.222, 17.563], [8.934, 2.889, 12.191], [10.322, 1.212, 11.326], [1.592, 2.63, 17.688], [6.143, 6.654, 16.036], [-0.943, 7.601, 12.731]]}, "notes_on_the_results": {"known_limit": "Where our DFT code holds a lanthanide's 4f shell in the core, it uses pslibrary's PAW files with an added f projector. That projector was set by agreement with VASP, so a repeat in VASP isn't wholly independent. "}, "run_times": ["melt and quench of 2 cells with the learned potential PET-MAD, 64 runs (164 atoms): 3,390 to 8,119 s each on 4 vCPUs (AMD EPYC).", "r²SCAN relaxation in our DFT code, 128 runs (164 atoms): 139 to 1,400 s each on 16 vCPUs (AMD EPYC, Intel Xeon).", "HSE06 single point in our DFT code, 4 runs (164 atoms): 642 to 1,086 s each on 16 vCPUs (AMD EPYC, Intel Xeon)."]}